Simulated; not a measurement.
{"formula": "Sr2Ca", "space_group": "Cm", "property": "plasma frequency and Fermi velocity", "method": {"name": "r²SCAN", "program": "The DFT code and BoltzTraP2 26.3.1", "known_error": "In our tests on 28 metals, its plasma frequencies missed the measured ones by 13% in the median and were mostly too high, most of all in the magnets Fe and FeSn, at 1.7 and 2.6 times the measured."}, "notes": ["BoltzTraP2 interpolated the bands from 1564 irreducible k-points. The sums over the Fermi surface are at 300 K, without spin–orbit coupling. The plasma frequency is Drude's, unscreened. All electrons are taken to have one mean free path λ, which isn't calculated. Correlations that make electrons heavier are left out.", "These are the figures of the magnetic order that is given, and can change much with that order."], "structure": {"cell": {"a": 15.459, "b": 4.209, "c": 9.956, "beta": 105.16}, "sites": [["Sr", "2a", 0, 0, 0], ["Sr", "2a", 0.0534, 0, 0.6037], ["Sr", "2a", 0.3296, 0, 0.6661], ["Sr", "2a", 0.6701, 0, 0.3266], ["Ca", "2a", 0.3878, 0, 0.2677], ["Ca", "2a", 0.7252, 0, 0.9458]], "relaxed_in": "r²SCAN", "starting_structure": "a calculated one from the Alexandria database"}, "values": {"plasma_frequency_eV": 0.93, "rms_fermi_velocity_1e5_m_per_s": 2.36, "resistivity_times_mean_free_path_1e-16_ohm_m2": 155, "lowest_plasma_frequency_eV": 0.92, "highest_plasma_frequency_eV": 0.95, "resistivity_times_mean_free_path_along_best_axis_1e-16_ohm_m2": 147, "resistivity_times_mean_free_path_along_worst_axis_1e-16_ohm_m2": 163, "spin_polarisation_of_current_percent": 84}, "ground_state": {"method": "r²SCAN", "program": "dft", "energy_above_hull_meV_per_atom": null, "magnetic_order": "ferrimagnetic"}, "notes_on_the_results": {"notes": ["The plasma frequency is 0.95 eV along b, 0.93 at 11° from [10−1] and 0.92 at 14° from [101], with a root mean square of 0.93.", "The resistivity times λ is 147 × 10⁻¹⁶ Ω m² at 6° from [10−1], 155 along b and 163 at 19° from [101], with a harmonic mean of 155.", "The mean plasma frequency is 0.27 eV for the spin of the positive moments and 0.90 eV for the spin of the negative moments, which add in squares. In these sums the two spins have 0.06 and 0.25 states per eV and atom, with root-mean-square velocities of 1.53 and 2.52 × 10⁵ m/s. With one relaxation time, the current's spin polarisation is 84%, in favour of the spin of the negative moments.", "The remaining notes are on the crystal's structure and ground state.", "The spin density's absolute value adds up to 1.77 μB per formula unit, and the moments within atomic spheres, without their signs, to 0.11. Before it's relaxed, this state lies 39 meV per atom below the one without spin. DFT often gives a metal weak moments that the real one lacks, so this one's may not be real.", "The energy above the hull has no value, since the competing phases weren't searched for spins that no one atom holds, which could lower them too."]}, "run_times": {"this_property": ["r²SCAN single point with band energies, 6 runs (6 atoms, 288 k-points, spin-polarised): from 6.1 min (bands at 80 k-points) to 16 min (bands at 481 k-points) on 4 vCPUs (Intel Xeon), summing to 67 min.", "r²SCAN single point with band energies (6 atoms, 288 k-points, bands at 1,564 k-points, spin-polarised): 3.3 min on 16 vCPUs (Intel Xeon).", "BoltzTraP2, band interpolation and Boltzmann transport, 4 runs (6 atoms): from 4 s (13 bands, 80 irreducible k-points) to 18 s (14 bands, 1,564 irreducible k-points) on 4 vCPUs, summing to 30 s.", "Together these used 5.4 vCPU-hours."]}}